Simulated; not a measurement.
{"material": "CoSi₂ on GaSb(001)", "family": "semiconductors under one contact", "design": {"semiconductor": "GaSb", "face": "(001)", "contact": "CoSi2"}, "name": "CoSi₂ on GaSb(001)", "semiconductor": "GaSb", "semiconductor_face": "(001)", "contact": "CoSi2", "contact_structure": "fluorite type", "contact_space_group": "Fm-3m", "spin": "none, so any magnetic order is left out", "terminating_element": null, "segregated_element": null, "method": "Periodic cells of alternating semiconductor and contact, each with two interfaces and its own orientation of the contact, which takes the strain. The learned potential PET-MAD chose each cell's endings and arrangement. Our DFT code then relaxed all but the semiconductor's middle in r²SCAN (PAW, 480 eV). A barrier joins r²SCAN's Fermi level to the bulk's HSE06 band edges through the electrostatic potential in that middle, with spin–orbit coupling in the valence edge. It and the interface energy are means of the cell's two interfaces. The interface energy is against the bulk semiconductor and the strained contact, whose strain energy is the learned potential's, at the chemical potentials given, which are in the middle of any range that is left free, and against the pure element for any added atoms. That with no reservoir has each cell at the potentials that favour it least, of those that the two crystals allow. A relaxation has settled once its forces are under 0.12 eV/Å and the next step promises under 0.03 eV, or once they are under 0.35 eV/Å and two steps have gained under 0.03 eV.", "check_against_measurements": {"summary": "The calculated electron barriers were compared with 84 published values, for cleanly laid metals and a few silicides on 16 semiconductors, and their difference between two semiconductors under one contact was 0.42 eV off (root mean square), or 0.38 eV without two partly finished cases. Diamond, SiC, GaN and ZnO were then set aside, as their barriers had been 0.6 to 1.2 eV off in separate checks of changing the contact, and on the other eleven it was 0.30 eV off, against 0.58 eV for predicting none, with barriers that were 0.16 eV too low on average, and nearly 0.4 eV on ZnS, ZnTe and CdTe. The difference between two contacts on one III–V crystal was worse than predicting none, and so was that between two nitrides or other such compounds on Si or Ge. On Ge, counting a later comparison, six of the seven contacts that were calculated under 0.35 eV measure 0.49 to 0.60. The ordered alloys, InAs, GaSb, AlSb, AlP, BP, BAs, BeTe, CdSe, the polar faces of CdS, compound contacts on any of these but Si and Ge, hole barriers, interface energies and the effect of changing the face are unchecked.", "properties": {"electron barrier": {"bar": "missed, with an error in a change of 0.42 eV, against a bar of 0.40 and 1.50 for predicting no change, once two partly finished cases are counted", "least_change_taken_as_resolved": "0.45 eV"}}, "failed": {"a barrier's change between two contacts on one III–V crystal": "an error in a change of 0.22 eV, against a bar of 0.40 and 0.17 for predicting no change", "a barrier's change between two nitrides or other such compounds on Si or Ge": "an error in a change of 0.36 eV, against a bar of 0.40 and 0.26 for predicting no change"}}, "notes": ["every interface is clean and at 0 K; the search lets the outer 3 to 4 Å of each crystal mix, which for a reactive metal can take up most or all of the contact, as that may be only 11 Å thick", "the search is short and can miss the lowest arrangement, and the barriers have no image lowering or band bending", "the k-mesh is shifted to leave out the zone's centre, so states at a band's very edge aren't sampled; a negative barrier means that the Fermi level lies in the band, and its size is rough", "VASP supplied the band edges' small steps from the k-mesh to the true extrema, and the spin–orbit shift"], "electron_barrier_eV": 0.39, "hole_barrier_eV": 0.15, "hse06_band_gap_eV": 0.54, "interface_energy_J_per_m2": 1.53, "interface_energy_with_no_reservoir_J_per_m2": 1.95, "values_are": "means over the cells", "cells_without_a_result": 0, "barrier_standard_error_eV": 0.1, "barrier_standard_error_is": "from the 0.14 eV by which such a contact's cells usually scatter", "chemical_potentials_against_the_elements_eV": {"Ga": -0.23, "Sb": -0.23, "Co": -0.62, "Si": -0.31}, "cells": [{"contact_face": "(100)", "contact_strains_percent": [3.2, 3.2], "area_angstrom2": 75.2, "formula": "Co31Ga33Sb36Si50", "electron_barrier_eV": 0.37, "hole_barrier_eV": 0.17, "interface_energy_J_per_m2": 1.55, "k_mesh": [4, 4, 1], "largest_force_eV_per_angstrom": 0.062, "relaxation_settled": true, "thickest_mixed_layer_angstrom": 0.0, "contact_atoms": 81, "contact_atoms_over_3.6_angstrom_from_the_semiconductors": 51, "structure_from_the_learned_potential": {"lattice_angstrom": [[8.672, 0.0, 0.0], [0.0, 8.672, 0.0], [4.075, 2.465, 40.121]], "species": ["Co", "Co", "Co", "Co", "Co", "Si", "Si", "Si", "Si", "Si", "Si", "Si", "Si", "Si", "Si", "Co", "Co", "Co", "Co", "Co", "Ga", "Ga", "Ga", "Ga", "Sb", "Sb", "Sb", "Sb", "Sb", "Sb", "Sb", "Sb", "Ga", "Ga", "Ga", "Ga", "Sb", "Sb", "Sb", "Sb", "Ga", "Ga", "Ga", "Ga", "Sb", "Sb", "Sb", "Sb", "Ga", "Ga", "Ga", "Ga", "Sb", "Sb", "Sb", "Sb", "Ga", "Ga", "Ga", "Ga", "Sb", "Sb", "Sb", "Sb", "Ga", "Ga", "Ga", "Ga", "Sb", "Sb", "Sb", "Sb", "Ga", "Ga", "Ga", "Ga", "Sb", "Sb", "Sb", "Sb", "Ga", "Ga", "Ga", "Ga", "Sb", "Sb", "Sb", "Sb", "Ga", "Co", "Co", "Co", "Co", "Co", "Co", "Si", "Si", "Si", "Si", "Si", "Si", "Si", "Si", "Si", "Si", "Co", "Co", "Co", "Co", "Co", "Si", "Si", "Si", "Si", "Si", "Si", "Si", "Si", "Si", "Si", "Co", "Co", "Co", "Co", "Co", "Si", "Si", "Si", "Si", "Si", "Si", "Si", "Si", "Si", "Si", "Co", "Co", "Co", "Co", "Co", "Si", "Si", "Si", "Si", "Si", "Si", "Si", "Si", "Si", "Si"], "cartesian_positions_angstrom": [[3.465, 1.76, -16.666], [5.211, 6.91, -16.664], [6.93, 3.442, -16.597], [0.003, 8.672, -16.599], [1.741, 5.229, -16.598], [1.749, 0.922, -15.354], [4.341, 8.674, -15.368], [6.935, 7.75, -15.356], [6.056, 5.195, -15.338], [2.622, 3.477, -15.336], [3.514, 6.067, -15.325], [5.165, 2.604, -15.324], [0.003, 4.335, -15.308], [7.829, 1.74, -15.293], [0.852, 6.934, -15.294], [6.092, 0.826, -14.158], [2.589, 7.843, -14.157], [0.906, 2.623, -14.062], [7.771, 6.044, -14.064], [4.336, 4.333, -14.019], [6.744, 7.779, -12.658], [1.93, 0.889, -12.657], [2.209, 4.007, -12.619], [6.463, 4.667, -12.621], [4.828, 2.311, -12.509], [3.849, 6.361, -12.506], [0.882, 6.798, -12.386], [7.792, 1.867, -12.383], [6.538, 7.907, -9.951], [2.136, 0.772, -9.946], [6.489, 4.995, -9.901], [2.182, 3.683, -9.9], [4.337, 8.674, -8.555], [-0.002, 8.672, -8.493], [-0.0, 4.338, -8.473], [4.334, 4.339, -8.441], [4.273, 6.53, -6.922], [4.399, 2.147, -6.923], [0.063, 6.509, -6.912], [-0.061, 2.166, -6.915], [6.504, 2.168, -5.366], [6.504, 6.504, -5.366], [2.168, 2.168, -5.366], [2.168, 6.504, -5.366], [6.504, 4.336, -3.833], [6.504, 8.672, -3.833], [2.168, 4.336, -3.833], [2.168, 8.672, -3.833], [0.0, 0.0, -2.3], [0.0, 4.336, -2.3], [4.336, 0.0, -2.3], [4.336, 4.336, -2.3], [0.0, 2.168, -0.766], [0.0, 6.504, -0.766], [4.336, 2.168, -0.766], [4.336, 6.504, -0.766], [2.168, 6.504, 0.766], [2.168, 2.168, 0.766], [6.504, 6.504, 0.766], [6.504, 2.168, 0.766], [2.168, 8.672, 2.3], [2.168, 4.336, 2.3], [6.504, 8.672, 2.3], [6.504, 4.336, 2.3], [4.336, 4.336, 3.833], [4.336, 0.0, 3.833], [0.0, 4.336, 3.833], [0.0, 0.0, 3.833], [4.336, 6.504, 5.366], [4.336, 2.168, 5.366], [0.0, 6.504, 5.366], [0.0, 2.168, 5.366], [6.51, 2.109, 6.913], [6.505, 6.519, 6.864], [2.158, 2.186, 6.921], [2.171, 6.496, 6.925], [6.492, 4.349, 8.345], [6.505, 8.609, 8.479], [2.131, 0.01, 8.459], [2.185, 4.34, 8.495], [8.593, 4.578, 9.919], [4.286, 8.574, 9.97], [4.426, 4.341, 9.99], [8.675, 8.605, 10.081], [4.848, 2.077, 11.399], [8.51, 2.322, 11.412], [4.234, 6.457, 11.593], [8.621, 6.489, 11.823], [2.449, 3.377, 12.306], [2.25, 5.816, 13.21], [6.182, 7.271, 13.109], [6.668, 1.778, 13.166], [7.612, 4.295, 13.273], [0.459, 0.747, 13.288], [4.143, 2.149, 13.77], [4.097, 6.684, 14.383], [5.206, 0.252, 14.236], [1.507, 7.652, 14.435], [2.121, 1.561, 14.527], [7.598, 8.433, 14.516], [5.833, 3.484, 14.49], [3.2, 4.186, 14.6], [8.405, 2.536, 14.536], [6.78, 5.862, 14.647], [0.627, 5.062, 14.603], [3.375, 8.619, 15.573], [6.553, 1.574, 15.686], [4.946, 5.103, 15.822], [1.399, 3.282, 15.88], [8.49, 6.824, 15.902], [6.708, 5.947, 17.136], [3.19, 4.202, 17.112], [8.297, 2.434, 17.084], [4.952, 0.732, 17.097], [1.616, 7.725, 17.016], [2.394, 1.556, 17.062], [7.493, 8.572, 17.064], [4.093, 6.865, 17.047], [0.61, 5.047, 17.14], [5.805, 3.323, 17.086], [7.529, 4.175, 18.388], [4.066, 2.459, 18.367], [0.61, 0.719, 18.298], [5.804, 7.68, 18.376], [2.365, 5.98, 18.339], [4.083, 6.811, 19.661], [0.624, 5.075, 19.652], [5.792, 3.334, 19.665], [2.332, 1.582, 19.642], [7.563, 8.546, 19.641], [8.426, 2.44, 19.648], [4.938, 0.735, 19.663], [1.478, 7.684, 19.638], [6.667, 5.932, 19.669], [3.214, 4.222, 19.657], [4.932, 5.073, 20.955], [1.483, 3.328, 20.921], [6.677, 1.595, 20.935], [3.206, 8.534, 20.948], [8.415, 6.801, 20.92], [1.485, 7.637, 22.215], [6.672, 5.97, 22.222], [3.207, 4.192, 22.233], [8.419, 2.468, 22.211], [4.945, 0.739, 22.23], [5.803, 3.327, 22.219], [2.354, 1.606, 22.215], [7.541, 8.527, 22.207], [4.075, 6.807, 22.248], [0.621, 5.071, 22.207]]}, "structure_relaxed_in_r2scan": {"lattice_angstrom": [[8.672, 0.0, 0.0], [0.0, 8.672, 0.0], [4.086, 2.474, 40.119]], "species": ["Co", "Co", "Co", "Co", "Co", "Si", "Si", "Si", "Si", "Si", "Si", "Si", "Si", "Si", "Si", "Co", "Co", "Co", "Co", "Co", "Ga", "Ga", "Ga", "Ga", "Sb", "Sb", "Sb", "Sb", "Sb", "Sb", "Sb", "Sb", "Ga", "Ga", "Ga", "Ga", "Sb", "Sb", "Sb", "Sb", "Ga", "Ga", "Ga", "Ga", "Sb", "Sb", "Sb", "Sb", "Ga", "Ga", "Ga", "Ga", "Sb", "Sb", "Sb", "Sb", "Ga", "Ga", "Ga", "Ga", "Sb", "Sb", "Sb", "Sb", "Ga", "Ga", "Ga", "Ga", "Sb", "Sb", "Sb", "Sb", "Ga", "Ga", "Ga", "Ga", "Sb", "Sb", "Sb", "Sb", "Ga", "Ga", "Ga", "Ga", "Sb", "Sb", "Sb", "Sb", "Ga", "Co", "Co", "Co", "Co", "Co", "Co", "Si", "Si", "Si", "Si", "Si", "Si", "Si", "Si", "Si", "Si", "Co", "Co", "Co", "Co", "Co", "Si", "Si", "Si", "Si", "Si", "Si", "Si", "Si", "Si", "Si", "Co", "Co", "Co", "Co", "Co", "Si", "Si", "Si", "Si", "Si", "Si", "Si", "Si", "Si", "Si", "Co", "Co", "Co", "Co", "Co", "Si", "Si", "Si", "Si", "Si", "Si", "Si", "Si", "Si", "Si"], "cartesian_positions_angstrom": [[3.465, 1.759, -16.675], [5.216, 6.909, -16.662], [6.929, 3.452, -16.606], [0.003, 8.669, -16.619], [1.746, 5.211, -16.611], [1.753, 0.92, -15.359], [4.337, 8.669, -15.359], [6.932, 7.741, -15.352], [6.055, 5.189, -15.327], [2.621, 3.477, -15.334], [3.513, 6.064, -15.321], [5.15, 2.611, -15.321], [0.002, 4.33, -15.332], [7.834, 1.744, -15.317], [0.849, 6.923, -15.317], [6.103, 0.84, -14.164], [2.574, 7.833, -14.157], [0.892, 2.63, -14.069], [7.796, 6.03, -14.064], [4.33, 4.336, -13.983], [6.782, 7.789, -12.659], [1.895, 0.879, -12.654], [2.242, 3.954, -12.63], [6.43, 4.716, -12.633], [4.861, 2.308, -12.488], [3.822, 6.365, -12.48], [0.883, 6.818, -12.379], [7.798, 1.86, -12.381], [6.531, 7.903, -9.938], [2.136, 0.776, -9.933], [6.496, 4.993, -9.901], [2.172, 3.688, -9.898], [4.335, 8.677, -8.533], [-0.003, 8.675, -8.479], [-0.004, 4.339, -8.456], [4.335, 4.341, -8.441], [4.273, 6.528, -6.918], [4.399, 2.153, -6.918], [0.06, 6.512, -6.907], [-0.061, 2.166, -6.907], [6.504, 2.168, -5.366], [6.504, 6.504, -5.366], [2.168, 2.168, -5.366], [2.168, 6.504, -5.366], [6.504, 4.336, -3.833], [6.504, 8.672, -3.833], [2.168, 4.336, -3.833], [2.168, 8.672, -3.833], [0.0, 0.0, -2.3], [0.0, 4.336, -2.3], [4.336, 0.0, -2.3], [4.336, 4.336, -2.3], [0.0, 2.168, -0.766], [0.0, 6.504, -0.766], [4.336, 2.168, -0.766], [4.336, 6.504, -0.766], [2.168, 6.504, 0.766], [2.168, 2.168, 0.766], [6.504, 6.504, 0.766], [6.504, 2.168, 0.766], [2.168, 8.672, 2.3], [2.168, 4.336, 2.3], [6.504, 8.672, 2.3], [6.504, 4.336, 2.3], [4.336, 4.336, 3.833], [4.336, 0.0, 3.833], [0.0, 4.336, 3.833], [0.0, 0.0, 3.833], [4.336, 6.504, 5.366], [4.336, 2.168, 5.366], [0.0, 6.504, 5.366], [0.0, 2.168, 5.366], [6.509, 2.116, 6.914], [6.504, 6.517, 6.867], [2.158, 2.186, 6.926], [2.171, 6.486, 6.93], [6.5, 4.346, 8.354], [6.489, 8.615, 8.476], [2.148, 0.003, 8.451], [2.186, 4.337, 8.517], [8.592, 4.566, 9.96], [4.291, 8.58, 10.008], [4.434, 4.353, 10.001], [8.675, 8.569, 10.036], [4.851, 2.093, 11.431], [8.479, 2.262, 11.385], [4.2, 6.449, 11.601], [8.573, 6.512, 11.821], [2.412, 3.34, 12.342], [2.203, 5.806, 13.202], [6.129, 7.253, 13.126], [6.682, 1.796, 13.163], [7.641, 4.312, 13.277], [0.486, 0.785, 13.304], [4.168, 2.166, 13.81], [4.07, 6.684, 14.374], [5.2, 0.251, 14.265], [1.493, 7.647, 14.436], [2.136, 1.55, 14.551], [7.596, 8.445, 14.492], [5.878, 3.492, 14.481], [3.184, 4.222, 14.597], [8.413, 2.544, 14.545], [6.777, 5.862, 14.647], [0.629, 5.057, 14.625], [3.35, 8.58, 15.613], [6.556, 1.595, 15.68], [4.941, 5.085, 15.806], [1.424, 3.297, 15.889], [8.463, 6.813, 15.891], [6.675, 5.939, 17.125], [3.2, 4.195, 17.105], [8.302, 2.428, 17.079], [4.951, 0.716, 17.078], [1.594, 7.715, 17.013], [2.396, 1.556, 17.072], [7.506, 8.575, 17.052], [4.092, 6.849, 17.053], [0.629, 5.074, 17.134], [5.818, 3.329, 17.088], [7.557, 4.179, 18.39], [4.093, 2.455, 18.373], [0.608, 0.731, 18.327], [5.814, 7.68, 18.387], [2.368, 5.982, 18.367], [4.095, 6.809, 19.667], [0.63, 5.075, 19.66], [5.81, 3.333, 19.658], [2.341, 1.588, 19.64], [7.56, 8.543, 19.645], [8.432, 2.449, 19.66], [4.95, 0.731, 19.663], [1.477, 7.689, 19.641], [6.687, 5.935, 19.652], [3.214, 4.216, 19.648], [4.944, 5.071, 20.921], [1.499, 3.331, 20.923], [6.684, 1.599, 20.928], [3.214, 8.534, 20.924], [8.419, 6.806, 20.916], [1.491, 7.656, 22.214], [6.667, 5.953, 22.214], [3.216, 4.209, 22.223], [8.422, 2.467, 22.216], [4.951, 0.727, 22.224], [5.819, 3.34, 22.208], [2.359, 1.593, 22.21], [7.555, 8.538, 22.209], [4.085, 6.808, 22.232], [0.627, 5.076, 22.207]]}}, {"contact_face": "(111)", "contact_strains_percent": [-2.1, -5.8], "area_angstrom2": 56.4, "formula": "Co22Ga27Sb24Si38", "electron_barrier_eV": 0.41, "hole_barrier_eV": 0.13, "interface_energy_J_per_m2": 1.51, "k_mesh": [6, 4, 1], "largest_force_eV_per_angstrom": 0.076, "relaxation_settled": true, "thickest_mixed_layer_angstrom": 0.3, "contact_atoms": 60, "contact_atoms_over_3.6_angstrom_from_the_semiconductors": 33, "structure_from_the_learned_potential": {"lattice_angstrom": [[4.336, 4.336, 0.0], [-8.672, 4.336, 0.0], [2.883, 0.039, 38.304]], "species": ["Si", "Si", "Si", "Si", "Si", "Si", "Si", "Si", "Si", "Si", "Co", "Co", "Co", "Co", "Co", "Si", "Si", "Si", "Si", "Co", "Ga", "Ga", "Sb", "Sb", "Sb", "Ga", "Ga", "Ga", "Sb", "Sb", "Sb", "Ga", "Ga", "Ga", "Sb", "Sb", "Sb", "Ga", "Ga", "Ga", "Sb", "Sb", "Sb", "Ga", "Ga", "Ga", "Sb", "Sb", "Sb", "Ga", "Ga", "Ga", "Sb", "Sb", "Sb", "Ga", "Ga", "Ga", "Sb", "Sb", "Sb", "Ga", "Ga", "Ga", "Sb", "Sb", "Sb", "Ga", "Ga", "Ga", "Co", "Ga", "Si", "Si", "Si", "Si", "Co", "Co", "Co", "Co", "Co", "Si", "Si", "Si", "Si", "Si", "Si", "Si", "Si", "Si", "Si", "Co", "Co", "Co", "Co", "Co", "Si", "Si", "Si", "Si", "Si", "Si", "Si", "Si", "Si", "Si", "Co", "Co", "Co", "Co", "Co"], "cartesian_positions_angstrom": [[1.208, 5.442, -15.691], [-5.834, 3.65, -15.684], [-4.936, 7.077, -15.652], [-2.258, 4.473, -15.633], [0.229, 1.963, -15.612], [-3.851, 3.101, -14.268], [-2.913, 6.396, -14.226], [3.195, 4.708, -14.231], [-0.188, 4.06, -14.184], [-6.51, 5.684, -14.148], [-5.909, 3.619, -13.396], [1.347, 5.604, -13.357], [-4.91, 7.039, -13.296], [-2.222, 4.321, -13.247], [0.031, 2.035, -13.243], [-4.329, 4.973, -12.715], [-0.75, 6.005, -12.639], [1.694, 3.434, -12.583], [-7.89, 4.351, -12.539], [-2.867, 6.498, -11.723], [-1.654, 2.202, -11.556], [-5.268, 6.573, -10.878], [-2.214, 4.512, -10.182], [-6.561, 4.184, -10.047], [2.239, 4.483, -9.838], [-4.313, 4.243, -8.513], [-0.055, 4.39, -8.511], [-8.593, 4.352, -8.322], [-4.335, 6.441, -6.924], [-0.004, 2.235, -6.911], [0.003, 6.492, -6.898], [-2.168, 2.168, -5.366], [-2.168, 6.504, -5.366], [2.168, 2.168, -5.366], [-2.168, 4.336, -3.833], [-6.504, 4.336, -3.833], [2.168, 4.336, -3.833], [4.336, 4.336, -2.3], [0.0, 4.336, -2.3], [-4.336, 4.336, -2.3], [0.0, 2.168, -0.766], [0.0, 6.504, -0.766], [-4.336, 6.504, -0.766], [-2.168, 6.504, 0.766], [2.168, 2.168, 0.766], [-2.168, 2.168, 0.766], [-6.504, 4.336, 2.3], [2.168, 4.336, 2.3], [-2.168, 4.336, 2.3], [0.0, 4.336, 3.833], [-4.336, 4.336, 3.833], [0.0, 0.0, 3.833], [0.0, 6.504, 5.366], [-4.336, 6.504, 5.366], [0.0, 2.168, 5.366], [2.171, 2.151, 6.905], [-2.173, 2.154, 6.896], [-2.167, 6.539, 6.906], [-2.101, 4.34, 8.401], [2.085, 4.32, 8.441], [-6.497, 4.35, 8.494], [-0.092, 0.103, 9.92], [-4.22, 4.287, 9.93], [-0.043, 4.242, 10.089], [-4.287, 6.55, 11.333], [-4.148, 2.152, 11.613], [-0.253, 2.089, 11.712], [-6.45, 6.064, 12.785], [-2.132, 6.932, 12.943], [-2.482, 4.27, 12.995], [-2.313, 1.96, 13.487], [2.539, 4.011, 13.723], [-7.11, 4.757, 14.699], [0.028, 6.42, 14.71], [-3.658, 5.712, 14.783], [-0.841, 3.047, 14.804], [-5.714, 6.506, 15.341], [-2.007, 7.088, 15.365], [0.817, 4.417, 15.41], [-0.616, 0.836, 15.443], [-2.952, 3.675, 15.451], [-5.016, 4.316, 16.258], [-1.397, 5.077, 16.276], [0.97, 2.356, 16.331], [-4.058, 7.659, 16.336], [-2.403, 1.716, 16.447], [-5.619, 6.268, 17.744], [-2.071, 7.091, 17.745], [0.548, 4.462, 17.78], [-2.975, 3.672, 17.789], [-0.428, 0.969, 17.807], [-1.468, 5.103, 18.578], [-2.391, 1.643, 18.68], [-4.097, 7.661, 18.603], [-4.988, 4.265, 18.565], [1.054, 2.449, 18.612], [2.553, 3.943, 19.485], [-6.975, 4.809, 19.484], [-4.386, 2.248, 19.487], [-0.91, 3.11, 19.493], [-3.496, 5.681, 19.48], [-1.548, 5.108, 20.914], [-2.368, 1.647, 20.963], [-4.095, 7.687, 20.925], [-4.967, 4.193, 20.917], [1.121, 2.501, 20.94], [-3.566, 5.691, 21.824], [-4.392, 2.167, 21.815], [2.609, 3.997, 21.811], [-6.942, 4.806, 21.786], [-0.899, 3.142, 21.787]]}, "structure_relaxed_in_r2scan": {"lattice_angstrom": [[4.336, 4.336, 0.0], [-8.672, 4.336, 0.0], [2.921, 0.045, 38.33]], "species": ["Si", "Si", "Si", "Si", "Si", "Si", "Si", "Si", "Si", "Si", "Co", "Co", "Co", "Co", "Co", "Si", "Si", "Si", "Si", "Co", "Ga", "Ga", "Sb", "Sb", "Sb", "Ga", "Ga", "Ga", "Sb", "Sb", "Sb", "Ga", "Ga", "Ga", "Sb", "Sb", "Sb", "Ga", "Ga", "Ga", "Sb", "Sb", "Sb", "Ga", "Ga", "Ga", "Sb", "Sb", "Sb", "Ga", "Ga", "Ga", "Sb", "Sb", "Sb", "Ga", "Ga", "Ga", "Sb", "Sb", "Sb", "Ga", "Ga", "Ga", "Sb", "Sb", "Sb", "Ga", "Ga", "Ga", "Co", "Ga", "Si", "Si", "Si", "Si", "Co", "Co", "Co", "Co", "Co", "Si", "Si", "Si", "Si", "Si", "Si", "Si", "Si", "Si", "Si", "Co", "Co", "Co", "Co", "Co", "Si", "Si", "Si", "Si", "Si", "Si", "Si", "Si", "Si", "Si", "Co", "Co", "Co", "Co", "Co"], "cartesian_positions_angstrom": [[1.135, 5.42, -15.683], [-5.857, 3.663, -15.645], [-4.957, 7.069, -15.62], [-2.321, 4.487, -15.625], [0.178, 1.924, -15.631], [-3.866, 3.094, -14.232], [-2.944, 6.413, -14.184], [3.124, 4.706, -14.237], [-0.274, 4.033, -14.19], [-6.56, 5.674, -14.186], [-5.926, 3.656, -13.348], [1.261, 5.546, -13.357], [-4.964, 7.016, -13.265], [-2.265, 4.368, -13.158], [0.005, 1.996, -13.262], [-4.345, 4.983, -12.628], [-0.77, 6.026, -12.57], [1.619, 3.41, -12.622], [-7.931, 4.342, -12.551], [-2.903, 6.56, -11.683], [-1.718, 2.11, -11.584], [-5.383, 6.65, -10.878], [-2.208, 4.503, -10.237], [-6.56, 4.25, -10.037], [2.32, 4.528, -9.722], [-4.307, 4.208, -8.547], [-0.052, 4.386, -8.547], [-8.537, 4.37, -8.23], [-4.32, 6.413, -6.923], [0.008, 2.271, -6.878], [0.001, 6.476, -6.899], [-2.168, 2.168, -5.366], [-2.168, 6.504, -5.366], [2.168, 2.168, -5.366], [-2.168, 4.336, -3.833], [-6.504, 4.336, -3.833], [2.168, 4.336, -3.833], [4.336, 4.336, -2.3], [0.0, 4.336, -2.3], [-4.336, 4.336, -2.3], [0.0, 2.168, -0.766], [0.0, 6.504, -0.766], [-4.336, 6.504, -0.766], [-2.168, 6.504, 0.766], [2.168, 2.168, 0.766], [-2.168, 2.168, 0.766], [-6.504, 4.336, 2.3], [2.168, 4.336, 2.3], [-2.168, 4.336, 2.3], [0.0, 4.336, 3.833], [-4.336, 4.336, 3.833], [0.0, 0.0, 3.833], [0.0, 6.504, 5.366], [-4.336, 6.504, 5.366], [0.0, 2.168, 5.366], [2.173, 2.158, 6.899], [-2.172, 2.16, 6.891], [-2.166, 6.533, 6.903], [-2.09, 4.338, 8.398], [2.088, 4.328, 8.432], [-6.493, 4.353, 8.477], [-0.078, 0.116, 9.892], [-4.224, 4.29, 9.908], [-0.026, 4.233, 10.094], [-4.304, 6.556, 11.302], [-4.149, 2.165, 11.573], [-0.231, 2.07, 11.713], [-6.42, 6.046, 12.79], [-2.133, 6.918, 12.898], [-2.435, 4.263, 12.964], [-2.289, 1.958, 13.44], [2.523, 3.995, 13.779], [-7.144, 4.731, 14.697], [0.026, 6.407, 14.685], [-3.661, 5.694, 14.764], [-0.835, 3.053, 14.772], [-5.704, 6.414, 15.318], [-2.016, 7.058, 15.341], [0.779, 4.437, 15.406], [-0.602, 0.876, 15.422], [-2.97, 3.679, 15.405], [-5.033, 4.302, 16.263], [-1.386, 5.066, 16.28], [0.987, 2.372, 16.326], [-4.089, 7.662, 16.307], [-2.402, 1.713, 16.436], [-5.61, 6.25, 17.742], [-2.094, 7.073, 17.707], [0.538, 4.496, 17.781], [-3.005, 3.67, 17.753], [-0.419, 0.998, 17.801], [-1.493, 5.09, 18.576], [-2.385, 1.67, 18.682], [-4.102, 7.672, 18.58], [-5.009, 4.235, 18.563], [1.07, 2.48, 18.602], [2.549, 3.955, 19.51], [-6.989, 4.823, 19.503], [-4.388, 2.239, 19.521], [-0.894, 3.115, 19.54], [-3.517, 5.676, 19.503], [-1.537, 5.121, 20.916], [-2.365, 1.63, 20.964], [-4.128, 7.684, 20.89], [-4.98, 4.204, 20.926], [1.101, 2.49, 20.939], [-3.552, 5.706, 21.84], [-4.371, 2.193, 21.866], [2.58, 3.97, 21.837], [-6.975, 4.777, 21.805], [-0.913, 3.143, 21.826]]}}], "notes_on_the_results": {"notes": ["the search could add or remove atoms at the chemical potentials given, as if from a reservoir, and the interface energy includes what that gained; had the two crystals been their only source, with pure elements left over, the same cells would give 1.95 J/m², or less if those elements reacted in turn", "the calculated gap is 0.2 to 0.4 eV narrower than the measured one"]}, "run_times": ["structure search with the learned potential PET-MAD, 2 runs (111 to 150 atoms): 467 to 1,037 s each on 16 vCPUs (AMD EPYC, Intel Xeon).", "r²SCAN relaxation in our DFT code, 2 runs (111 to 150 atoms): 153 to 197 s each on 16 vCPUs (AMD EPYC).", "r²SCAN single point in our DFT code (150 atoms): 1,709 s on 16 vCPUs (Intel Xeon).", "r²SCAN single point in our DFT code (111 atoms): 224 s on 16 vCPUs (AMD EPYC)."]}